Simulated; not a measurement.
{"formula": "BPO4", "space_group": "I-4", "property": "the electronic and static permittivities, Born charges and optical vibrations at Γ", "method": {"name": "the dielectric response, starting from the crystal as relaxed in PBEsol", "program": "our DFT code", "run_in": "PBEsol", "as_run": ["Our DFT code calculated the response to a field and the vibrations at Γ by perturbation theory in PBEsol, for the relaxed crystal."], "by_quantity": ["birefringence: PBEsol, of the electrons alone, at long wavelengths; in size", "refractive index: PBEsol, of the electrons alone, at long wavelengths"], "in_general": "Perturbation theory gives the electronic permittivity and, except in most magnets, the Born charges. Where it can't take the ground state's functional, another stands in. Harmonic vibrations give the ions' part. Against measurements, r²SCAN's electronic permittivity was typically 5% off (HSE06's 2%), at worst 31% high or 66% low, and the top frequency 3%. Across 120 crystals, r²SCAN's static permittivity was typically 4% off below 20, and 21% above. Our DFT code gives the electrons' response and force constants. A repeat uses VASP. Our own scripts take slopes where runs give only forces or Berry phases, impose symmetry and sum rules, find the modes, and apply Gonze and Lee's formulas."}, "notes": ["Our DFT code calculated the response to a field and the vibrations at Γ by perturbation theory in PBEsol, for the relaxed crystal."], "structure": {"cell": {"a": 4.38, "c": 6.667}, "sites": [["B", "2a", 0, 0, 0], ["P", "2c", 0, 0.5, 0.25], ["O", "8g", 0.1376, 0.2408, 0.123]], "relaxed_in": "PBEsol", "starting_structure": "a measured one from the Crystallography Open Database"}, "values": {"electronic_permittivity": 2.65, "static_permittivity": 4.9, "refractive_index": 1.627, "birefringence": 0.007, "lowest_optical_vibration_at_Γ_in_cm⁻¹": 225, "highest_vibration_at_Γ_without_the_longitudinal_shift_in_cm⁻¹": 1098, "highest_vibration_at_Γ_with_the_longitudinal_shift_in_cm⁻¹": 1247}, "notes_on_the_results": {"notes": ["Electronic permittivity ε∞, with the ions held: 2.64 in the plane of a and b and 2.66 along c, with a mean of 2.65. Well below the gap and above the vibrations, the mean gives a refractive index of 1.627, and the birefringence is 0.007, with the higher index for a field along c.", "Born charges in e, as means over directions: B +2.76, P +3.74, O −1.62 (principal values −2.88, −1.06 and −0.94).", "Static permittivity, with the ions free and the cell held: 4.77 in the plane of a and b and 5.22 along c, with a mean of 4.92. Of the 2.27 that the ions add to the mean, 0.46 comes from the vibration at 1050 cm⁻¹ (kinetic energy 69% O and 31% P), 0.44 from that at 592 cm⁻¹ (57% O, 29% P and 14% B) and 0.43 from that at 917 cm⁻¹ (76% B and 15% O). The lowest vibration that adds 0.1 or more is at 512 cm⁻¹ (69% O and 28% P), and adds 0.37. The polar vibrations' mean frequency, weighted by what each adds and taken over inverse squares, is 723 cm⁻¹. That leaves out those under 512 cm⁻¹, which together add only 0.08.", "Optical vibrations at Γ, without the longitudinal shift, in cm⁻¹: 225* (×2), 436, 463, 512*, 575*, 592* (×2), 906*, 917* (×2), 1028*, 1050* (×2), 1098. Those marked * are infrared-active. The lowest one's kinetic energy is 98% O, and the highest one's 100% O. With the field that a long polar wave brings, the highest frequency in any direction is 1247 cm⁻¹, and that vibration's kinetic energy is 57% O, 23% P and 20% B."]}, "run_times": {"this_calculation": ["Our DFT code, PBEsol DFPT Γ-point phonons, permittivity and Born charges with their ground state (6 atoms, 128 k-points): 17 s on 4 vCPUs (AMD EPYC)."]}}